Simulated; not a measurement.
{"formula": "NH4H2PO3", "space_group": "P2_1/c", "property": "spin–orbit splittings at the band edges", "method": {"name": "r²SCAN with spin–orbit coupling", "program": "dft", "known_error": "In our tests on 11 semiconductors with no atom heavier than tellurium, r²SCAN's split-off energies were typically 5% under the measured ones (in Carrier and Wei, arXiv:cond-mat/0403409), while its gaps are usually too narrow, and its spin splittings have had only one test against measurement (Sakano et al., arXiv:1205.3005)."}, "notes": ["The bands, and so the gap, were made self-consistent with spin–orbit coupling, with no atom moved.", "The crystal has an inversion, which with time reversal keeps every level twofold, so no band's spins are split.", "Coordinates of k are in the reciprocal axes of the conventional cell.", "The remaining notes are on the crystal's structure and ground state.", "In a crystal of molecules, the gap in r²SCAN+rVV10 was typically 35 to 45% narrower than by G₀W₀ in our tests."], "values": {"r²SCAN_gap_without_the_coupling_eV": 7.25, "r²SCAN_gap_with_the_coupling_eV": 7.25, "valence_top_at": "zone-boundary point k = (0.5, 0, 0)", "conduction_bottom_at": "near k = (0.04, 0.04, 0.21)", "valence_spin_splitting_meV": 0, "valence_spin_splitting_coefficient_α_eV_Å": 0, "conduction_spin_splitting_meV": 0, "conduction_spin_splitting_coefficient_α_eV_Å": 0}, "structure": {"cell": {"a": 6.23, "b": 7.864, "c": 8.831, "beta": 121.23}, "sites": [["N", "4e", 0.1032, 0.1299, 0.3815], ["H", "4e", 0.0787, 0.587, 0.1912], ["H", "4e", 0.1292, 0.2428, 0.3341], ["H", "4e", 0.1543, 0.1417, 0.512], ["H", "4e", 0.2174, 0.0404, 0.371], ["H", "4e", 0.3233, 0.7293, 0.9472], ["H", "4e", 0.3275, 0.0643, 0.0958], ["P", "4e", 0.4235, 0.5947, 0.6742], ["O", "4e", 0.2598, 0.7276, 0.5238], ["O", "4e", 0.3026, 0.1032, 0.7678], ["O", "4e", 0.3626, 0.6179, 0.8174]], "relaxed_in": "r²SCAN+rVV10", "starting_structure": "a calculated one from the Materials Project"}, "ground_state": {"method": "r²SCAN+rVV10", "program": "dft", "energy_above_hull_meV_per_atom": 8, "magnetic_order": "none"}, "notes_on_the_results": {"notes": ["Without the coupling, neither edge is a threefold level that lies clear of the other bands, so no split-off energy is given."]}, "run_times": {"this_property": ["r²SCAN single point (44 atoms, 24 k-points): 11 s on 4 vCPUs (AMD EPYC).", "r²SCAN single point (44 atoms, 120 k-points): 10 s on 16 vCPUs (AMD EPYC).", "r²SCAN single point with band energies, 2 runs (44 atoms, 24 k-points): 7 s (bands at 17 k-points) and 14 s (bands at 88 k-points) on 16 vCPUs (AMD EPYC).", "r²SCAN+SOC single point with band energies (44 atoms, 24 k-points, with a search for the band edges over many further k-points): 15 s on 16 vCPUs (AMD EPYC).", "Together these used 13 vCPU-minutes."]}}